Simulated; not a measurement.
{"film": "amorphous In–Ga–Zn oxide (In:Ga:Zn = 1:3:2)", "defect": "one H in an oxygen vacancy", "method": "Plane-wave PAW DFT in VASP 6.6.1, with the potentials In_d, Ga_d_GW, Zn, O and H, at 450 eV, in a periodic amorphous cell of about 72 metal atoms, made self-consistent at the one k-point (¼, ¼, ¼). Each run begins with a rough one in PBEsol, which in a charged cell gives a BRMIX warning, as it starts from neutral atoms. Every run is a single point at a structure that r²SCAN relaxed in our DFT code, in a cell that a learned potential had quenched. A defect's structure is a minimum from a search about one site. It needn't be the lowest there, nor its charge the stable one. The cell has one defect for about 100 O, and a uniform background cancels any charge. Its O are matched to the perfect film's by the least movement, which also names any vacant site, and a distance from the defect is from the nearest of that site and its H. r²SCAN and LAK are meta-GGAs, and HSE06 is a screened hybrid. A shift is a core electron's binding energy, as XPS sees it, less its element's mean in the perfect cell. An initial-state shift has no hole, and is that of the depth of r²SCAN's 1s level, for the metals too. A shift with the hole comes from the cost in total energy of taking an electron from one atom's O 1s, In 3d, Ga 2p or Zn 2p shell and out of the cell, while the valence electrons relax, without spin, and the atoms and the other core electrons are held. That cost less the 1s level's depth is set against its mean over eight O, or two atoms of that metal, drawn at random from the perfect cell, and the difference is added to the initial-state shift. A defect's cell is aligned with the perfect one on the levels of the half of the atoms that lie furthest from the defect. The atoms described are any hydroxyl's O, the nearest metal to any H on metal and, where electrons are trapped, the nearby metal or pair of metals whose spheres gain most s electrons in r²SCAN. Beside an H, those must also match the metals that hold the electrons in our DFT code. If that leaves no O or no metal, the most changed one is added, which is that within 4 Å whose 1s level the defect moves most, up or down. In, Ga and Zn count as bonded to O within 2.65, 2.35 and 2.5 Å, and to H within 2.45, 2.2 and 2.25, and H to O within 1.3.", "film's_making": "The film is modelled by 8 cubic, periodic and stoichiometric cells of 168 atoms, with no surface and no hydrogen of their own. A learned potential cooled each from a melt, at 10 K/ps from 1,900 to 700 K, at no pressure. r²SCAN relaxed the cells to zero pressure, though a cube keeps a shear stress of about 1 GPa, and aged them: it put a vacancy (neutral, and +2) or a proton at each O, or a hydride beside each metal atom, relaxed, undid that and relaxed again, and kept any form that was over 0.04 eV lower with no O–O or metal–metal bond. A wider search can still find lower ones. A sputtered or ALD film isn't made so, and its structure may differ.", "known_errors": "An initial-state shift can have the wrong sign beside a defect: in our first 450 or so defects, r²SCAN's hole added 0.4 to 1.0 eV at a hydroxyl, and took 0.3 to 1.0 eV from a metal with trapped electrons, 0.2 ± 0.1 from a hydride's metal and 0.1 ± 0.2 from an O beside a vacancy. Beside a charged defect that was alone, with no free carriers, the shifts would be roughly 0.2 eV higher for each positive charge and lower for each negative one, which can be 100% of them, and that isn't added. The few drawn atoms leave the zero of the shifts with a hole unsure by about 0.04 eV, or 8% of a shift of 0.5 eV. In five defects' cells, a cutoff of 600 eV or four k-points moved r²SCAN's shifts by at most 0.01 eV, or 2% of their mean size. Between gases, such shifts were within about 5% of those of PySCF with all electrons, though each metal had only two or three gases. No larger cell was tried, and no second code has repeated a film.", "lab_check": "Against hydroxyls' measured O 1s shifts in eight crystalline hydroxides and oxyhydroxides, r²SCAN's were 14% (0.16 eV) off on average, mostly too small, which passes our bar of 25%. LAK's and HSE06's were 12% off. In amorphous InGaZnO₄, ZnGa₂O₄ and ZnAl₂O₄, seven separations of O 1s from a metal's line, less the same in that metal's own oxide, were 92% (0.23 eV) off in r²SCAN, which misses that bar, though the sources themselves scatter by 0.1 to 0.3 eV. The shifts of metal–metal bonds in GaSe and InSe had the right sign and were 33% too small, but are too few for a test. No shift at a vacancy or a hydride was checked.", "series": "XPS shifts: single H atoms in oxygen vacancies in amorphous In–Ga–Zn oxide (In:Ga:Zn = 1:3:2)", "cell": {"name": "cell 4, site 157", "atoms_with_no_defect": "In12 Ga36 Zn24 O96", "side_Å": 12.92, "film's_density_g/cm³": 5.48}, "charge": "+1", "hydrogen_is": "H on metal", "metals_about_the_vacant_site_in_the_perfect_film": "Ga3", "atoms_within_4_Å_of_the_defect_or_described_below,_by_their_numbers_in_this_cell,_xyz_in_Å": "the vacant site: -0.16 0.26 0.54; H 167: 0.00 0.00 0.00; Ga 13: -0.49 -1.60 0.21; Ga 34: -0.95 1.43 -0.42; O 99: -1.01 1.84 1.36; Ga 45: 0.48 1.01 2.28; O 157: 2.00 0.01 1.79; O 153: -0.81 -1.86 -1.57; O 164: -2.19 0.55 -1.49; O 94: 0.99 -2.56 0.75; O 119: -1.83 -2.07 1.34; O 111: 0.01 2.68 -1.36; O 115: -0.49 0.20 3.61; Ga 31: -1.11 -0.59 -2.84; Zn 49: 2.72 -1.65 1.03; O 155: 1.58 2.52 2.38; Zn 57: -1.54 -1.52 3.26; O 88: 0.00 0.72 -3.47; O 124: 2.51 0.65 -2.75; Zn 66: 1.26 2.30 -2.94; O 142: 3.47 1.91 -0.22; O 107: 3.82 -1.00 -0.54; Zn 63: -2.26 3.05 2.48", "atoms": [{"line": "O 1s of atom 99", "is": "the most changed O within 4 Å", "neighbours_(and_how_many_O_each_metal_has)": "Ga at 1.83 Å (3 O), Ga at 1.94 Å (4 O), Zn at 2.07 Å (4 O)", "from_the_defect_Å": 1.97, "in_the_perfect_film": "Ga at 1.80 Å (4 O), Zn at 1.96 Å (4 O), Zn at 2.00 Å (4 O)", "moved_from_there_Å": 1.54, "initial-state_shift_in_r²SCAN_eV": 0.34, "of_which_the_change_from_the_perfect_film_eV": 0.81, "shift_with_the_hole_eV": {"r²SCAN": 0.19, "LAK": 0.2, "HSE06": 0.19}}, {"line": "Ga 2p of atom 13", "is": "the nearest metal to an H on metal", "neighbours": "O at 1.81, 1.82 and 1.84 Å; H at 1.69 Å; nearest metal Ga at 2.99 Å", "from_the_defect_Å": 1.69, "in_the_perfect_film": "O at 1.83, 1.83, 1.87 and 1.87 Å; nearest metal Ga at 3.00 Å", "moved_from_there_Å": 0.1, "initial-state_shift_in_r²SCAN_eV": 0.37, "of_which_the_change_from_the_perfect_film_eV": 0.42, "shift_with_the_hole_eV": {"r²SCAN": 0.21, "LAK": 0.21, "HSE06": 0.24}}], "other_atoms_within_4_Å": {"columns": "the atom (and its neighbours), its distance from the defect in Å, its initial-state shift in r²SCAN, and the change in that from the perfect film, in eV", "rows": ["Ga 34 (3 O and 1 H, was 4 O) 1.71 0.98 0.89", "Ga 45 (4 O) 1.99 0.40 0.26", "O 157 (InGaZn) 2.51 -0.06 0.13", "O 153 (Ga2Zn) 2.57 0.22 0.02", "O 164 (Ga3) 2.71 0.83 0.27", "O 94 (Ga2Zn) 2.84 0.18 0.04", "O 119 (InGaZn) 2.98 -0.07 0.09", "O 111 (Ga2Zn) 3.00 0.42 0.23", "O 115 (Ga2Zn) 3.09 0.11 -0.17", "Ga 31 (5 O) 3.11 -0.06 0.09", "Zn 49 (4 O) 3.35 -0.13 0.11", "O 155 (InGa2) 3.39 0.40 0.16", "Zn 57 (4 O) 3.52 -0.06 -0.12", "O 88 (Ga2Zn2) 3.54 -0.35 -0.03", "O 124 (Ga2Zn) 3.78 -0.22 0.04", "Zn 66 (5 O) 3.94 -0.33 -0.05", "O 142 (InGa2) 3.96 0.34 0.06", "O 107 (Ga2Zn) 3.99 0.18 0.00", "Zn 63 (4 O) 3.99 -0.17 -0.05"]}, "initial-state_shifts_in_r²SCAN_of_the_cell's_95_O": {"mean_change_from_the_perfect_film_of_the_13_within_4_Å_eV": 0.13, "greatest_eV": {"here": 0.91, "at_the_same_sites_in_the_perfect_film": 0.98}, "number_over_+0.8_eV": {"here": 2, "at_the_same_sites_in_the_perfect_film": 1}}, "rough_addition_to_the_shifts_beside_the_defect_if_it_were_alone,_with_no_background_or_free_carriers,_as_a_point_charge_in_the_film's_calculated_static_permittivity_eV": 0.23, "mean_seconds_for_one_hole_on_16_vCPUs,_with_the_last_two_starting_from_r²SCAN's_orbitals": {"the start in PBEsol": 263, "r²SCAN": 424, "LAK": 396, "HSE06": 2704}, "run_times": ["r²SCAN ground state, with core levels and field gradients, in VASP, 2 runs (168 atoms): 673 to 820 s each on 16 vCPUs (Intel Xeon).", "single points with a core hole in r²SCAN, then LAK, then HSE06, in VASP, 2 runs (168 atoms): 2,963 to 4,614 s each on 16 vCPUs (AMD EPYC).", "LAK ground state, with core levels and field gradients, in VASP (168 atoms): 653 s on 16 vCPUs (AMD EPYC).", "HSE06 ground state, with core levels and field gradients, in VASP (168 atoms): 3,167 s on 16 vCPUs (AMD EPYC)."]}